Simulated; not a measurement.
{"formula": "CsNaVCl6", "space_group": "C2", "property": "magnetic ground state among collinear orders", "method": {"name": "r²SCAN+U+rVV10 (U = 1 eV on V)", "program": "dft", "known_error": "On oxides and halides with a U in our tests, it told rightly whether a magnet has a net moment or is an antiferromagnet in 158 of 184, missed measured ordered moments by 0.3 μB on average, and gave an order to 10 of 11 that really have none. Its competing phases and elements may have used any of our builds. Put on one zero, their energies agreed within 0.13 meV per atom in nine of ten, but about one magnetic run in fifty ended in another state."}, "notes": ["The moments are spins alone, and a site's is that within a sphere whose radius is about 0.4 of its atom's shortest bond.", "The crystal's structure is within 0.1 Å of space group P312.", "In our tests on five chlorides and bromides, the gap in r²SCAN with a U was up to 1.5 eV too narrow.", "A U can give moments to a compound with one d electron that really has none, as it does the metal SrVO₃, and VO₂, whose ions really pair.", "With a U, an order of the d orbitals can distort a crystal far more than it really does."], "caution": "Some of these results are doubtful; see the notes after them.", "values": {"magnetic_order": "ferromagnetic", "kind_of_order_is_decided_in_this_method": false, "net_moment_μB_per_formula_unit": 1.0, "magnetisation_T": 0.04, "site_moments_μB": {"V": 0.97}, "list_of_orders": [{"order": "parallel spins", "energy_meV_per_magnetic_atom": 0}, {"order": "spins opposed in none of the V–V pairs at 6.69 Å and all at 7.43 Å", "energy_meV_per_magnetic_atom": 0.0}, {"order": "spins opposed in 2/3 of the V–V pairs at 6.69 Å and none at 7.43 Å", "energy_meV_per_magnetic_atom": 0.3}, {"order": "spins opposed in 2/3 of the V–V pairs at 6.69 Å and all at 7.43 Å", "energy_meV_per_magnetic_atom": 0.3}]}, "structure": {"cell": {"a": 6.696, "b": 11.586, "c": 7.434, "beta": 90.1}, "sites": [["Cs", "2a", 0, 0, 0], ["Na", "2b", 0, 0.6679, 0.5], ["V", "2b", 0, 0.3337, 0.5], ["Cl", "4c", 0.1318, 0.4777, 0.6826], ["Cl", "4c", 0.1477, 0.1979, 0.6833], ["Cl", "4c", 0.2154, 0.8301, 0.681]], "relaxed_in": "r²SCAN+U+rVV10 (U = 1 eV on V)", "starting_structure": "a calculated one from the Alexandria database"}, "ground_state": {"method": "r²SCAN+U+rVV10", "program": "dft", "energy_above_hull_meV_per_atom": 76}, "notes_on_the_results": {"notes": ["By their coarse meshes of k-points, the list's energies can be several meV off.", "The lowest orders that were compared lie within 1 meV per magnetic atom of each other, so in this method the crystal would order only below about 10 K, if at all, unless other pairs of spins couple more strongly.", "The crystal's relaxation began in space group P312 with 9 atoms in the primitive cell, and didn't keep that symmetry.", "The magnetic order is undecided, since the lowest states are too close to rank with confidence. One of them has opposed spins and no net moment, and the values are for another.", "This is the lowest state found from seven collinear starts. The list's distances and energies, per V, are from rougher runs with fewer k-points, on the structure relaxed from parallel spins. With the full k-points, and relaxed only where that promised a gain, the best other state lies within 0.1 meV per V of it. In the rougher runs, an opposed order at +0.3 meV per V has a gap in r²SCAN+U+rVV10 that is 0.14 eV wider than parallel spins'. The list leaves out the state without moments, which lies at +851.", "The electrons with a U may settle in several states, and this is the lowest that a search found in this cell. The orbitals with a U have less symmetry than the starting structure, and the atoms were free to follow."]}}